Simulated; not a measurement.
{"formula": "AuV2Te6", "space_group": "C2/m", "property": "magnetic ground state among collinear orders", "method": {"name": "r²SCAN+rVV10", "program": "dft", "known_error": "On metals of V to Ni other than oxides and halides in our tests, it told rightly whether a magnet has a net moment or is an antiferromagnet in 82 of 96, made strong magnets' net moments 14% too large on average, and gave moments to 13 of 22 that have no magnetic order. Its competing phases and elements may have used any of our builds. Put on one zero, their energies agreed within 0.13 meV per atom in nine of ten, but about one magnetic run in fifty ended in another state."}, "notes": ["The moments are spins alone, and a site's is that within a sphere whose radius is about 0.4 of its atom's shortest bond.", "A label such as Te1 counts that element's sites, in the structure's order.", "The values with spin–orbit coupling rest on a further run, with no atom moved and the spins started along c. All the others leave it out.", "Plain r²SCAN's moments in the antiferromagnetic metals that we tested were about right where the measured ones are large, but 1 to 2 μB too high where those are about 2 μB or less. Plain r²SCAN also gives moments, small or large, to many metals that have no magnetic order."], "caution": "Some of these results are doubtful; see the notes after them.", "values": {"magnetic_order": "antiferromagnetic", "kind_of_order_is_decided_in_this_method": true, "net_moment_μB_per_formula_unit": 0.0, "site_moments_μB": {"V": [1.87, -1.87], "Te1": [0.09, -0.09], "Te2": [0.06, -0.06], "Te3": [0.14, -0.14]}, "with_spin_orbit": {"sizes_of_spin_moments_μB": {"V": 1.88}}, "without_it_on_the_same_k_points": {"sizes_of_spin_moments_μB": {"V": 1.87}}, "list_of_orders": [{"order": "the ground state's order (spins opposed in none of the V–V pairs at 3.37 Å, none at 6.28 Å and all at 7.10 Å)", "energy_meV_per_magnetic_atom": -14.0}, {"order": "parallel spins", "energy_meV_per_magnetic_atom": 0}, {"order": "spins opposed in none of the V–V pairs at 3.37 Å, all at 6.28 Å and all at 7.10 Å", "energy_meV_per_magnetic_atom": 0.2}, {"order": "spins opposed in none of the V–V pairs at 3.37 Å, all at 6.28 Å and none at 7.10 Å", "energy_meV_per_magnetic_atom": 6.2}, {"order": "spins opposed in all of the V–V pairs at 3.37 Å, none at 6.28 Å and all at 7.10 Å", "energy_meV_per_magnetic_atom": 204}]}, "structure": {"cell": {"a": 13.408, "b": 3.95, "c": 9.075, "beta": 97.59}, "sites": [["Au", "2a", 0, 0, 0], ["V", "4i", 0.2991, 0, 0.642], ["Te", "4i", 0.0569, 0, 0.2906], ["Te", "4i", 0.322, 0, 0.9512], ["Te", "4i", 0.3412, 0, 0.3666]], "relaxed_in": "r²SCAN+rVV10", "starting_structure": "a calculated one from the Alexandria database"}, "ground_state": {"method": "r²SCAN+rVV10", "program": "dft", "energy_above_hull_meV_per_atom": 62}, "notes_on_the_results": {"notes": ["By their coarse meshes of k-points, the list's energies can be several meV off.", "Spins are parallel out to 6.99 Å, and opposed in all of the V–V pairs at 7.08 Å and in none at 7.41 Å. The spins form (001) layers 2.5 to 6.4 Å apart, two up and two down.", "This is the lowest state found from 11 collinear starts. The list's distances and energies, per V, are from rougher runs with fewer k-points, on the structure relaxed from parallel spins. With the two compared states relaxed and with the full k-points, this state lies 12.7 meV per V below parallel spins. The list leaves out further states, from +131 up."]}}